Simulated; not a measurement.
{"material": "amorphous SiO₂/largely crystalline HfO₂ with an oxide layer of 50% Ba and 50% Mg, at 10.9×10¹⁴ cations/cm²", "family": "thinner and thicker dipole layers between amorphous silica and largely crystalline hafnia", "design": {"dopant": "Ba", "codopant": "Mg", "share": 50, "cations": 12}, "added_cations_1e14_per_cm2": {"Ba": 5.44, "Mg": 5.44}, "method": "Learned potentials made this structure. NEP89 quenched the two films, and PET-MAD relaxed them, and then, with every mass set to 25 u, melted the middle of the stack at 5000 K, held it at 3200 K for 4.5 ps, cooled it to 1400 K in 9 ps and then to 100 K, and relaxed it. r²SCAN at 500 eV (PAW, Γ point, dipole correction) then relaxed it for up to 12 steps, towards 0.12 eV/Å. Atoms tagged 0 stayed where the potentials put them, and those tagged 2 moved as one body. The undoped stacks' and crystalline oxides' values were calculated beforehand in the DFT code, with the same PAW files. A threshold shift is the vacuum step of a blank, which is the same stack with a layer of HfO₂, less this stack's. The blank's layer has as many cations as this one. What HSE06 adds to the blank is taken from a blank with eight. No cell was tested for whether bonds still join the silica to the hafnia.", "check_against_measurements": "At this dose the method failed its check. With La, Al and Y, mean shifts from the blank were 0.37 V off, where predicting no shift gives 0.29, though the three came out in the measured order. From the stack with no layer, which wasn't the check's zero, they were 0.20 V off. The measured values were interpolated or scaled from other doses, and the other elements and quantities are unchecked at this one. No measured shift was compared for Ba. Measured with Mg alone, in other stacks: −0.2 V (Ritzenthaler et al., ICICDT 2015) and −0.5 V (Sato et al., VLSI Symposium 2008), both at unknown doses.", "limits": "There is no silicon channel, gate metal or fixed charge, and the layer was put at the interface by hand. The potentials have no explicit long-range electrostatics. PET-MAD's energies favour large dipoles more than r²SCAN's do, so it probably exaggerates differences between layers. The slab's free faces can set its gap. The melt's height is fixed by an assumed volume for each oxide, which the added thickness mostly repeats.", "note": "This is one small glass. Its step scatters from glass to glass by 0.6 to 1.2 V, depending on the layer, so only the mean of many is a prediction. A state's shares are as the DFT code divides it among the atoms, and another division would give other shares.", "zero_of_the_shifts": "The blank only adds HfO₂ to HfO₂, which should shift nothing, yet its vacuum step lies 0.41 ± 0.05 V from that of the stack with no layer, for an unknown cause. So the zero of these shifts is unsure by about that much, and those from the blank were mostly more negative than the measured ones.", "threshold_shift_of_all_cells_V": {"mean": -1.386, "standard_error": 0.094, "cells": 127, "mean_from_the_stack_with_no_layer": -0.976}, "r2SCAN": {"vacuum_step_hafnia_less_silica_eV": -0.942, "slab_gap_eV": 3.963, "highest_filled_state_shares": {"O": 0.94, "Si": 0.01, "Hf": 0.04, "Mg": 0.01, "Ba": 0.01}, "lowest_empty_state_shares": {"O": 0.43, "Si": 0.0, "Hf": 0.55, "Mg": 0.01, "Ba": 0.01}, "threshold_shift_V": -0.608, "largest_force_left_eV_per_angstrom": 0.083, "dopants": {"Ba": {"effective_coordination_number": 5.92, "oxygen_bond_angstrom": 2.729, "share_of_its_oxygens_on_Si": 0.64, "share_of_its_oxygens_on_Hf": 0.39}, "Mg": {"effective_coordination_number": 4.17, "oxygen_bond_angstrom": 2.014, "share_of_its_oxygens_on_Si": 0.43, "share_of_its_oxygens_on_Hf": 0.57}}, "Si_O_Si_bridges": 41, "oxygens_on_one_Si": 14, "O_O_bonds": 0}, "structure_from_the_learned_potentials": {"cell_angstrom": [10.5, 10.5, 30.0], "elements": "O Si Si O O O Si O O O O Si O Si Si O Si Si O O O Si Si O O O O O O O O O Si O O O Si Si O O O Si O O O O Si O Si O Si O O O O Si O O Si Si O O Si Si O O Si O Si O O O Hf O O Hf O O Hf O O O Hf Hf Hf O O Hf O O Hf O O Hf O O O Hf O O O O O O Hf Hf O O O O O O O O O O O Hf Hf O O O O O O Hf Hf O O Hf O O Hf Hf Hf O O O O Hf O Hf Hf Hf O Mg Ba O Ba O O Ba O O Mg Mg Ba O O O Ba Mg O O Mg Mg Ba O", "tags": "110111100111101011111011101101111001010000000011000001100111110010010000122122112221122122111222111111122111211212221221112122122211222221111221111111111111111111111111", "positions_angstrom": [[1.356, 2.429, 9.731], [1.808, 8.143, 9.412], [0.545, 3.571, 8.871], [5.058, 1.45, 10.454], [1.137, 0.604, 12.014], [1.0, 5.534, 12.273], [6.714, 2.434, 13.784], [4.433, 6.752, 5.284], [5.133, 9.379, 5.78], [8.918, 6.921, 14.846], [4.804, 5.453, 9.516], [9.422, 7.897, 10.7], [4.006, 8.463, 16.77], [8.955, 9.348, 6.92], [4.164, 9.095, 10.985], [5.259, 4.156, 5.34], [10.394, 4.603, 11.629], [8.616, 8.034, 13.731], [10.462, 4.579, 9.98], [5.834, 1.103, 13.151], [1.802, 1.364, 19.447], [8.358, 6.497, 8.174], [4.558, 1.298, 12.025], [5.756, 2.926, 14.998], [3.95, 10.266, 12.115], [4.256, 7.725, 7.721], [8.817, 6.752, 9.72], [0.529, 8.043, 10.394], [6.817, 6.023, 8.098], [6.285, 5.876, 12.234], [3.917, 7.323, 14.329], [8.699, 9.302, 10.424], [5.833, 0.38, 9.497], [9.848, 2.943, 7.896], [9.446, 10.3, 8.134], [4.147, 7.691, 11.7], [4.066, 5.213, 5.718], [0.586, 1.736, 11.059], [5.896, 3.523, 7.75], [5.955, 1.586, 5.825], [10.474, 4.151, 5.607], [6.244, 3.152, 6.204], [1.408, 8.662, 7.957], [2.59, 8.597, 5.717], [10.284, 9.016, 5.995], [8.441, 7.936, 7.494], [7.241, 4.724, 11.705], [9.7, 1.261, 10.361], [6.064, 0.06, 6.438], [7.864, 3.404, 6.018], [1.165, 8.214, 6.424], [2.559, 4.74, 5.27], [1.379, 4.453, 7.773], [7.373, 0.801, 9.479], [3.673, 2.48, 12.546], [1.242, 4.994, 6.222], [0.971, 6.608, 6.253], [2.522, 6.663, 9.344], [3.158, 7.477, 15.739], [8.842, 0.179, 9.59], [5.52, 9.424, 10.158], [7.01, 4.312, 10.104], [9.262, 3.897, 6.682], [3.867, 6.323, 8.511], [2.828, 9.208, 10.047], [5.434, 0.229, 7.938], [4.122, 8.143, 6.123], [0.218, 3.018, 12.054], [6.134, 4.733, 8.811], [9.126, 5.378, 7.324], [7.634, 10.082, 6.281], [3.843, 5.244, 7.317], [3.759, 2.132, 19.106], [5.591, 7.555, 22.913], [5.59, 10.278, 22.72], [0.133, 2.186, 18.344], [9.091, 7.554, 22.912], [7.343, 5.068, 24.674], [2.377, 10.098, 16.923], [0.342, 3.754, 19.951], [9.093, 10.278, 22.72], [0.34, 2.628, 24.724], [9.091, 3.775, 24.301], [9.111, 4.898, 20.493], [7.45, 1.957, 19.391], [3.84, 5.069, 24.675], [9.089, 2.304, 22.912], [5.706, 9.49, 17.359], [3.84, 7.877, 24.726], [7.34, 2.627, 24.73], [8.99, 9.8, 20.655], [6.4, 0.255, 18.851], [3.976, 0.443, 17.865], [9.092, 9.024, 24.303], [0.341, 7.877, 24.726], [0.342, 10.319, 24.677], [2.846, 0.533, 15.25], [2.061, 4.905, 20.626], [2.028, 6.143, 19.066], [8.684, 5.755, 18.766], [7.357, 6.098, 21.067], [5.392, 8.385, 19.177], [9.226, 8.286, 19.295], [0.34, 5.069, 24.675], [2.091, 3.774, 24.301], [7.265, 7.31, 19.285], [3.854, 6.082, 21.076], [4.01, 0.918, 20.908], [7.341, 10.317, 24.677], [7.55, 3.583, 20.648], [7.181, 8.121, 17.357], [9.092, 5.028, 22.717], [5.659, 2.978, 19.065], [2.092, 10.277, 22.72], [5.591, 5.029, 22.718], [5.591, 2.304, 22.914], [7.295, 0.826, 21.14], [5.591, 3.775, 24.301], [7.34, 6.44, 23.201], [3.65, 3.639, 20.56], [0.455, 3.647, 16.95], [0.284, 6.176, 21.089], [2.091, 2.303, 22.912], [0.43, 9.351, 20.993], [3.841, 2.628, 24.727], [3.84, 1.188, 23.203], [5.58, 4.634, 20.556], [7.341, 7.876, 24.728], [2.09, 5.028, 22.718], [2.091, 9.024, 24.302], [5.733, 5.805, 18.996], [1.952, 8.957, 18.815], [0.34, 6.439, 23.2], [5.592, 9.025, 24.303], [0.339, 1.189, 23.202], [2.09, 7.555, 22.91], [3.841, 10.318, 24.678], [3.15, 3.448, 17.797], [9.373, 0.895, 19.533], [2.229, 10.104, 20.5], [2.902, 6.008, 16.332], [7.34, 1.189, 23.203], [3.84, 6.44, 23.2], [5.556, 9.866, 20.637], [8.833, 4.889, 12.009], [0.596, 7.66, 19.736], [9.617, 8.722, 16.725], [6.782, 3.391, 12.51], [3.489, 4.969, 11.994], [3.733, 8.895, 20.918], [9.346, 7.643, 12.284], [8.816, 4.711, 16.313], [8.108, 1.797, 14.251], [7.251, 8.733, 20.847], [5.506, 7.42, 13.11], [4.662, 1.173, 15.059], [0.438, 1.596, 14.397], [6.105, 10.475, 15.71], [8.652, 2.743, 18.007], [0.592, 0.618, 17.03], [1.61, 8.691, 12.996], [1.878, 4.876, 17.467], [1.763, 8.397, 15.722], [7.059, 8.49, 13.518], [7.382, 10.362, 14.202], [3.702, 7.409, 19.541], [5.067, 4.693, 16.755], [9.272, 9.489, 14.223]]}, "structure_after_r2SCAN": {"cell_angstrom": [10.5, 10.5, 30.0], "elements": "O Si Si O O O Si O O O O Si O Si Si O Si Si O O O Si Si O O O O O O O O O Si O O O Si Si O O O Si O O O O Si O Si O Si O O O O Si O O Si Si O O Si Si O O Si O Si O O O Hf O O Hf O O Hf O O O Hf Hf Hf O O Hf O O Hf O O Hf O O O Hf O O O O O O Hf Hf O O O O O O O O O O O Hf Hf O O O O O O Hf Hf O O Hf O O Hf Hf Hf O O O O Hf O Hf Hf Hf O Mg Ba O Ba O O Ba O O Mg Mg Ba O O O Ba Mg O O Mg Mg Ba O", "tags": "110111100111101011111011101101111001010000000011000001100111110010010000122122112221122122111222111111122111211212221221112122122211222221111221111111111111111111111111", "positions_angstrom": [[1.363, 2.4, 9.684], [1.828, 8.113, 9.389], [0.545, 3.571, 8.871], [5.02, 1.356, 10.47], [1.231, 0.511, 11.894], [1.05, 5.486, 12.303], [6.914, 2.113, 13.643], [4.433, 6.752, 5.284], [5.133, 9.379, 5.78], [9.019, 6.54, 14.728], [4.809, 5.443, 9.513], [9.454, 7.852, 10.665], [4.158, 7.926, 16.55], [8.955, 9.348, 6.92], [4.234, 8.966, 10.942], [5.259, 4.156, 5.34], [10.46, 4.539, 11.649], [8.712, 7.711, 13.682], [10.515, 4.574, 10.002], [5.961, 0.828, 13.048], [1.938, 0.874, 19.284], [8.358, 6.497, 8.174], [4.607, 1.11, 12.053], [6.015, 2.604, 14.904], [4.001, 10.082, 12.118], [4.256, 7.725, 7.721], [8.828, 6.717, 9.703], [0.551, 8.012, 10.358], [6.817, 6.023, 8.098], [6.29, 5.539, 12.301], [3.961, 6.858, 14.102], [8.747, 9.275, 10.443], [5.84, 0.334, 9.495], [9.848, 2.943, 7.896], [9.446, 10.3, 8.134], [4.276, 7.525, 11.568], [4.066, 5.213, 5.718], [0.633, 1.68, 11.019], [5.896, 3.523, 7.75], [5.955, 1.586, 5.825], [10.474, 4.151, 5.607], [6.244, 3.152, 6.204], [1.408, 8.662, 7.957], [2.59, 8.597, 5.717], [10.284, 9.016, 5.995], [8.441, 7.936, 7.494], [7.308, 4.492, 11.677], [9.702, 1.255, 10.376], [6.064, 0.06, 6.438], [7.864, 3.404, 6.018], [1.165, 8.214, 6.424], [2.559, 4.74, 5.27], [1.379, 4.453, 7.773], [7.377, 0.764, 9.503], [3.767, 2.258, 12.726], [1.242, 4.994, 6.222], [0.971, 6.608, 6.253], [2.501, 6.624, 9.308], [3.236, 6.998, 15.531], [8.856, 0.159, 9.604], [5.576, 9.354, 10.118], [7.044, 4.249, 10.056], [9.262, 3.897, 6.682], [3.867, 6.323, 8.511], [2.884, 9.128, 10.035], [5.434, 0.229, 7.938], [4.122, 8.143, 6.123], [0.348, 2.96, 12.044], [6.134, 4.733, 8.811], [9.126, 5.378, 7.324], [7.634, 10.082, 6.281], [3.843, 5.244, 7.317], [3.893, 1.633, 18.931], [5.75, 7.014, 22.697], [5.749, 9.738, 22.504], [0.271, 1.7, 18.155], [9.25, 7.014, 22.696], [7.502, 4.528, 24.458], [2.535, 9.618, 16.765], [0.504, 3.26, 19.701], [9.252, 9.737, 22.504], [0.499, 2.087, 24.508], [9.25, 3.235, 24.085], [9.266, 4.387, 20.275], [7.597, 1.438, 19.175], [3.999, 4.528, 24.459], [9.248, 1.763, 22.696], [5.854, 8.981, 17.158], [3.999, 7.336, 24.51], [7.499, 2.086, 24.514], [9.129, 9.287, 20.45], [6.586, -0.278, 18.641], [4.128, -0.113, 17.764], [9.251, 8.484, 24.087], [0.5, 7.336, 24.51], [0.501, 9.779, 24.461], [3.057, 0.124, 15.137], [2.234, 4.402, 20.413], [2.189, 5.64, 18.848], [8.827, 5.237, 18.552], [7.519, 5.574, 20.852], [5.536, 7.862, 18.966], [9.366, 7.756, 19.12], [0.499, 4.529, 24.459], [2.25, 3.234, 24.085], [7.411, 6.805, 19.089], [4.003, 5.569, 20.857], [4.165, 0.404, 20.716], [7.5, 9.777, 24.461], [7.713, 3.059, 20.431], [7.334, 7.632, 17.16], [9.252, 4.488, 22.501], [5.801, 2.456, 18.861], [2.251, 9.737, 22.504], [5.75, 4.488, 22.502], [5.75, 1.763, 22.698], [7.46, 0.305, 20.923], [5.75, 3.235, 24.085], [7.499, 5.899, 22.985], [3.808, 3.123, 20.372], [0.57, 3.121, 16.685], [0.446, 5.65, 20.871], [2.25, 1.763, 22.696], [0.573, 8.84, 20.788], [4.0, 2.087, 24.511], [4.0, 0.648, 22.987], [5.759, 4.098, 20.353], [7.5, 7.336, 24.512], [2.249, 4.488, 22.502], [2.25, 8.484, 24.086], [5.894, 5.278, 18.803], [2.057, 8.464, 18.592], [0.499, 5.898, 22.984], [5.751, 8.485, 24.087], [0.498, 0.648, 22.986], [2.25, 7.015, 22.694], [4.0, 9.778, 24.462], [3.245, 2.94, 17.619], [9.529, 0.369, 19.303], [2.368, 9.597, 20.293], [2.938, 5.515, 16.071], [7.499, 0.649, 22.987], [3.999, 5.899, 22.984], [5.699, 9.352, 20.421], [8.882, 4.744, 12.001], [0.742, 7.149, 19.544], [9.802, 8.286, 16.619], [6.966, 3.06, 12.359], [3.532, 4.791, 12.016], [3.869, 8.383, 20.692], [9.414, 7.454, 12.205], [8.89, 4.215, 16.071], [8.307, 1.466, 14.088], [7.389, 8.216, 20.647], [5.592, 7.184, 13.004], [4.86, 0.829, 14.96], [0.858, 1.452, 14.381], [6.256, 10.094, 15.588], [8.797, 2.238, 17.803], [0.784, 0.169, 16.837], [1.621, 8.466, 12.915], [1.964, 4.371, 17.255], [1.886, 7.969, 15.543], [7.168, 8.191, 13.465], [7.599, 10.058, 14.141], [3.849, 6.899, 19.343], [5.157, 4.288, 16.589], [9.411, 9.129, 14.202]]}, "run_times": ["melt and quench of 2 cells with the learned potential PET-MAD, 64 runs (168 atoms): 2,081 to 5,093 s each on 4 vCPUs (AMD EPYC, Intel Xeon).", "r²SCAN relaxation, 127 runs (168 atoms): 87 to 958 s each on 16 vCPUs (AMD EPYC, Intel Xeon).", "HSE06 single point, 4 runs (168 atoms): 447 to 773 s each on 16 vCPUs (AMD EPYC, Intel Xeon)."]}